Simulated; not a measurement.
{"formula": "LiVO(PO4)", "space_group": "P-1", "property": "relaxed structure and formation energy", "method": {"name": "r²SCAN+U (U = 1 eV on V)", "program": "dft", "known_error": "On oxides and halides with a U in our tests, it missed measured formation enthalpies by 0.03 eV per atom and volumes by 1% on average. Its competing phases and elements may have used any of our builds. Put on one zero, their energies agreed within 0.13 meV per atom in nine of ten, but about one magnetic run in fifty ended in another state."}, "notes": ["The hull is built from a list of measured and predicted phases of these elements, in the same method. Most of those were relaxed by a learned potential and then loosely by DFT, which in a few left the potential's cell as it was.", "The energies of the metals with a U, and of O₂, F₂ and Cl₂, each have a shift that is fitted to measured formation enthalpies.", "A label such as Li1 counts that element's sites, in the structure's order.", "The formation energy is relative to bcc Li, V's fitted energy, black P (measured enthalpies usually start from red P or else from white P, which lies higher) and O₂'s fitted energy.", "In our tests on six oxides and oxyhalides of Ti or V with one d electron, the gap in r²SCAN with a U was 0.1 to 0.7 eV too narrow in three, but about 0.8 too wide in the three whose measured gaps are only 0.1 to 0.2 eV.", "r²SCAN+U can choose the wrong magnetic order, or give one to a crystal that really has none.", "A U can give moments to a compound with one d electron that really has none, as it does the metal SrVO₃, and VO₂, whose ions really pair."], "caution": "Some of these results are doubtful; see the notes after them.", "values": {"formation_energy_eV_per_atom": -2.572, "energy_above_hull_meV_per_atom": 11, "band_gap_eV": 1.62, "gap_is_direct": false, "least_direct_gap_eV": 1.63, "density_g_per_cm3": 3.31, "volume_Å3_per_atom": 10.59, "magnetic_order": "antiferromagnetic", "kind_of_order_is_decided_in_this_method": true, "net_moment_μB_per_formula_unit": 0.0, "dimensions_of_bonding": 3, "is_polar": false, "nearest_neighbours_Å": {"P–O": 1.52, "V–O": 1.65, "Li–O": 1.98}, "neighbours": {"Li1 and Li2": "5 O at 1.98 to 2.32 Å", "V1 and V2": "6 O (1 at 1.65 and 5 at 1.94 to 2.13 Å) [VO₆ octahedron, uneven bonds, angles 80 to 99°]", "P1 and P2": "4 O at 1.52 to 1.56 Å", "O1, O2, O4, O8 and O9": "1 P at 1.53 to 1.54 Å, 1 V at 1.97 to 2.02 Å and 1 Li at 2.01 to 2.16 Å", "O3": "1 P at 1.56 Å, 1 V at 2.04 Å and 2 Li at 2.13 and 2.15 Å", "O5 and O6": "2 V (1 at 1.65 and 1 at 2.12 to 2.13 Å) and 1 Li at 1.98 to 2.00 Å", "O7": "1 P at 1.52 Å and 1 V at 1.94 Å (P–O–V 147°)", "O10": "1 P at 1.53 Å, 1 V at 1.95 Å (P–O–V 158°) and 1 Li at 2.32 Å"}, "shortest_distances_of_other_pairs_Å": {"Li–Li": 2.89, "Li–V": 3.07, "V–V": 3.56}, "lowest_mixture_of_other_formulas": [{"formula": "Li2V2(PO4)3", "space_group": "P2_1/c", "share_of_atoms": 0.648, "formation_energy_eV_per_atom": -2.573, "structure_is_from": "the Materials Project"}, {"formula": "LiV2O5", "space_group": "Pnma", "share_of_atoms": 0.182, "formation_energy_eV_per_atom": -2.46, "structure_is_from": "the Materials Project"}, {"formula": "Li3PO4", "space_group": "Pmn2_1", "share_of_atoms": 0.091, "formation_energy_eV_per_atom": -2.662, "structure_is_from": "the Materials Project"}, {"formula": "VO(PO4)", "space_group": "P4/n", "share_of_atoms": 0.08, "formation_energy_eV_per_atom": -2.397, "structure_is_from": "the Materials Project"}], "energy_above_that_mixture_meV_per_atom": -26}, "structure": {"cell": {"a": 6.833, "b": 7.123, "c": 7.823, "alpha": 90.01, "beta": 88.63, "gamma": 62.93}, "sites": [["Li", "2i", 0.1904, 0.3191, 0.4298], ["Li", "2i", 0.2943, 0.7898, 0.0721], ["V", "2i", 0.2508, 0.5292, 0.7661], ["V", "2i", 0.2553, 0.0256, 0.7368], ["P", "2i", 0.2322, 0.7418, 0.4079], ["P", "2i", 0.2701, 0.2526, 0.0933], ["O", "2i", 0.0544, 0.4126, 0.1793], ["O", "2i", 0.0706, 0.85, 0.2633], ["O", "2i", 0.1454, 0.6167, 0.5241], ["O", "2i", 0.2437, 0.0811, 0.9913], ["O", "2i", 0.2268, 0.7589, 0.8326], ["O", "2i", 0.2676, 0.2415, 0.674], ["O", "2i", 0.2674, 0.9032, 0.5131], ["O", "2i", 0.3672, 0.3642, 0.9745], ["O", "2i", 0.423, 0.157, 0.2452], ["O", "2i", 0.4435, 0.5903, 0.3133]], "relaxed_in": "r²SCAN+U (U = 1 eV on V)", "before_relaxation": {"source": "a calculated one from the Materials Project", "space_group": "P-1", "cell": {"a": 6.832, "b": 7.151, "c": 8.041, "alpha": 89.64, "beta": 88.5, "gamma": 63.93}, "sites": [["Li", "2i", 0.2081, 0.3134, 0.4274], ["Li", "2i", 0.2855, 0.801, 0.0792], ["V", "2i", 0.2525, 0.5226, 0.7649], ["V", "2i", 0.2561, 0.0189, 0.7375], ["P", "2i", 0.2402, 0.744, 0.414], ["P", "2i", 0.2632, 0.2494, 0.0876], ["O", "2i", 0.057, 0.4122, 0.1787], ["O", "2i", 0.0697, 0.8758, 0.2852], ["O", "2i", 0.1486, 0.6191, 0.5273], ["O", "2i", 0.217, 0.0904, 0.9861], ["O", "2i", 0.2353, 0.7566, 0.8325], ["O", "2i", 0.2577, 0.2486, 0.6744], ["O", "2i", 0.3113, 0.8802, 0.5206], ["O", "2i", 0.3679, 0.3572, 0.971], ["O", "2i", 0.4184, 0.1395, 0.2323], ["O", "2i", 0.4349, 0.5931, 0.3062]]}}, "notes_on_the_results": {"notes": ["DFT reaches this structure both by itself and after a learned potential has taken the relaxation's first steps. No distortion of lower symmetry was looked for, except any that an order of spins or orbitals brings, so the crystal may be unstable against one.", "Through its 5 O, Li1 shares edges with 1 Li, 2 V and 1 P, and corners with 2 V and 2 P. Through its 5 O, Li2 shares edges with 2 V and 1 P, and corners with 2 V and 2 P. Through its 6 O, V1 shares edges with 3 Li, and corners with 1 Li, 2 V (V–O–V 140 to 143°) and 4 P. Through its 6 O, V2 shares an edge with 1 Li, and corners with 3 Li, 2 V (V–O–V 140 to 143°) and 4 P. Through its 4 O, each P shares an edge with 1 Li, and corners with 2 Li and 4 V.", "The crystal lies 11 meV per atom above another structure of this formula, one from the Materials Project in space group Pnma. That structure has a formation energy of −2.584 eV per atom and 10.5 Å³ per atom, and is listed with 32 atoms in its primitive cell. On its own mesh of k-points, that structure's gap is 1.8 eV in r²SCAN+U (a full calculation may find another magnetic order, and a gap that differs by about 1 eV). The Materials Project or the COD lists a sample in that space group.", "Occupations of the d shells' natural orbitals, out of 1 for each spin, with U = 1 eV on V: V1, majority 0.99, 0.36, 0.28, 0.25, 0.23 and minority 0.31, 0.24, 0.21, 0.19, 0.09; V2, majority 0.99, 0.35, 0.27, 0.26, 0.23 and minority 0.31, 0.24, 0.21, 0.19, 0.09.", "The electrons with a U may settle in several states, and this is the lowest that a search found in this cell.", "The band gap is indirect, from the zone-boundary point k = (0.5, 0, 0) to the zone-boundary point k = (0.5, 0, 0.5). The least direct gap lies at the zone-boundary point k = (0.5, 0, 0). Here k is in the reciprocal axes of the conventional cell."]}, "run_times": {"relaxation_and_ground_state": ["The learned potential PET-OMat, first guess at the structure, which DFT may not use (32 atoms): 15 s on 4 vCPUs (AMD EPYC).", "r²SCAN+U single point, 2 runs (32 atoms, spin-polarised): 26 s (48 k-points) and 79 s (120 k-points) on 16 vCPUs (Intel Xeon).", "r²SCAN+U single point, 5 runs (32 atoms, spin-polarised): from 36 s (36 k-points) to 80 s (48 k-points) on 4 vCPUs (Intel Xeon), summing to 4.5 min.", "r²SCAN+U single point, 2 runs (32 atoms, 120 k-points, spin-polarised): 5 to 6 s each on one H100 GPU.", "r²SCAN+U search for the lowest filling of the orbitals, 3 runs (32 atoms, 8 k-points, spin-polarised, light settings): 27 s to 4.3 min each on 4 vCPUs (Intel Xeon), summing to 7.1 min.", "r²SCAN+U relaxation (32 atoms, 48 k-points, spin-polarised, 9 steps): 6 s on one H100 GPU.", "r²SCAN+U relaxation (32 atoms, 3×3×3 k-mesh, spin-polarised, 7 steps): 23 s on 16 vCPUs (Intel Xeon).", "r²SCAN+U single point, 38 runs (light settings): from 9 s (32 atoms, 48 k-points) to 32 s (64 atoms, 24 k-points, spin-polarised) on 16 vCPUs (AMD EPYC), summing to 14 min.", "r²SCAN+U single point with band energies, 2 runs (32 atoms, 120 k-points, spin-polarised): 97 s (bands at 132 k-points) and 2.8 min (bands at 82 k-points) on 16 vCPUs (Intel Xeon).", "r²SCAN+U single point with band energies (32 atoms, 120 k-points, bands at 15 k-points, spin-polarised): 5 s on one H100 GPU.", "Together these used 6.3 vCPU-hours and 22 s of an H100."]}}